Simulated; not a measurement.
{"formula": "Tl(SO4)(OH)", "space_group": "P1", "property": "refractive index and optical absorption", "method": {"name": "r²SCAN by independent particles, moved to HSE06's gap, without excitons, local fields, phonons or spin–orbit coupling", "program": "dft", "known_error": "In our tests on 54 crystals with direct gaps over 1.2 eV, it missed the refractive index measured below the gap by 3% on average, while Abbe numbers were about a quarter too high, and absorption near the edge was often only half the measured."}, "notes": ["If p, d or f levels of Tl form a band edge, spin–orbit coupling mixes them, which can brighten a weak or forbidden transition, though not one that parity forbids, and can shrink the spread between polarisations.", "The onsets share the error of HSE06's gap. In our tests on 150 semiconductors to which it gave 1 to 4 eV, HSE06 missed the measured gap by 0.3 eV on average, and was up to about 1 eV too narrow in ionic ones.", "The remaining notes are on the crystal's structure and ground state.", "The gap in r²SCAN is typically 20 to 30% too narrow, by our tests."], "values": {"refractive_index_at_long_wavelengths": 1.79, "electronic_permittivity": 3.2, "refractive_index_at_589_nm": 1.83, "refractive_index_at_589_nm_by_polarisation": {"at 27° from a": 1.81, "at 27° from b": 1.83, "at 38° from c": 1.86}, "birefringence_at_long_wavelengths": 0.045, "birefringence_at_589_nm": 0.049, "abbe_number": 25, "onset_of_direct_absorption_at_1_per_μm_eV": 3.62, "onset_above_band_gap_eV": 0.48, "onset_of_direct_absorption_at_10_per_μm_eV": 4.39, "direct_absorption_at_589_nm_per_μm": 0, "efficiency_of_an_ideal_solar_cell_0.5_μm_thick_by_direct_absorption_percent": 0.9}, "structure": {"cell": {"a": 5.336, "b": 5.437, "c": 7.717, "alpha": 108.41, "beta": 108.57, "gamma": 93.86}, "sites": [["Tl", "1a", 0, 0, 0], ["Tl", "1a", 0.4997, 0.0046, 0.4967], ["H", "1a", 0.0451, 0.7123, 0.2217], ["H", "1a", 0.9601, 0.29, 0.778], ["S", "1a", 0.3487, 0.6033, 0.7474], ["S", "1a", 0.6556, 0.3979, 0.2453], ["O", "1a", 0.1202, 0.8981, 0.2558], ["O", "1a", 0.1607, 0.6308, 0.8571], ["O", "1a", 0.2933, 0.7744, 0.6294], ["O", "1a", 0.2867, 0.3232, 0.6219], ["O", "1a", 0.4305, 0.2151, 0.0728], ["O", "1a", 0.6314, 0.6732, 0.8834], ["O", "1a", 0.6163, 0.6735, 0.286], ["O", "1a", 0.6888, 0.3288, 0.4206], ["O", "1a", 0.8592, 0.117, 0.7524], ["O", "1a", 0.9049, 0.3822, 0.1959]], "relaxed_in": "r²SCAN", "starting_structure": "a guess, made by putting other elements into another crystal's structure, and relaxing or resizing it with learned potentials"}, "ground_state": {"method": "r²SCAN", "program": "dft", "energy_above_hull_meV_per_atom": 10, "magnetic_order": "none"}, "notes_on_the_results": {"notes": ["Every transition is moved up by 1.08 eV, which makes the least direct gap 3.14 eV, as in HSE06. That is also its band gap.", "The transition across r²SCAN's least direct gap, at Γ, is forbidden or nearly so: its Kane energy 2|p|²/m is under 0.01 eV. The first transition at that point whose mean Kane energy is 1 eV or more lies 1.78 eV higher.", "Direct absorption that is under 1 per μm, but can still matter in a thick piece, begins at the least direct gap of 3.14 eV.", "Some polarisation reaches 1 per μm at 3.54 eV, and at 3.79 eV all of them do, a spread of 0.26 eV. The first polarisation lies at 42° from b and the last at 43° from b, 82° apart.", "Up to 10 eV, the mean ε₂, smoothed by 0.1 eV, has peaks of 1.5 at 4.7 eV and 2.3 at 6.5 eV.", "Sunlight (AM1.5G) offers 1.2 mA/cm² above the band gap of 3.14 eV, of which a film 500 nm thick on a mirror, with no reflection at its front, absorbs 0.3. With only the radiative loss of a perfect absorber with that gap, a film's efficiency would be 0.9%."]}, "run_times": {"this_property": ["HSE06 single point with band energies (16 atoms, 54 k-points, bands at 6 k-points): 45 s on 16 vCPUs (Intel Xeon).", "r²SCAN single point with independent-particle optics (16 atoms, 84 k-points, 95 bands, k·p interpolation between the k-points): 1.7 min on 4 vCPUs (Intel Xeon).", "r²SCAN single point with independent-particle optics (16 atoms, 84 k-points, 1 k-point for the optics, 23 empty bands): 54 s on 4 vCPUs (Intel Xeon).", "Together these used 22 vCPU-minutes."]}}